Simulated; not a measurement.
{"material": "amorphous Zn₅₃Sn₃₄W₁₃ oxide", "family": "amorphous oxide semiconductors", "design": {"base": "Zn", "second": "Sn", "second_percent": 34, "third": "W", "third_percent": 13, "fourth": null, "fourth_percent": 0}, "nominal_atomic_percent": {"O": 61.54, "Sn": 13.08, "W": 5.0, "Zn": 20.38}, "method": "One cell of this glass, which learned potentials quenched from the melt and DFT then relaxed. One cell's values scatter about the glass's. Springs kept the hot anions from pairing. So fast a quench leaves more disorder than a real glass has, and the composition may really crystallise or unmix. VASP then calculated the cells in r²SCAN+rVV10 at one k-point, without spin. A cell counts as relaxed if no force is over 0.15 eV/Å. A learned potential proposes how the ions follow a strain or a field, and directions in which it slides are pinned. That can leave one cell's modulus a fifth too high. The moduli are Voigt's averages, an upper bound. Neighbours are counted within 1.32 times the cation's usual distance to its three nearest anions, and their means are over the cations. The mean bond length averages each kind of bond's median. The formation energy is from the elements' crystals and molecules, whose runs had their own cutoff and k-meshes, with no correction. The electrons' responses are plain r²SCAN's. ε∞ is from our DFT code, by perturbation theory on a 3×3×3 mesh, with the cells as VASP had relaxed them. The ions' part of κ is VASP's, with Born charges from a finite field at one k-point. The spectrum is VASP's, of independent electrons on a 3×3×3 mesh, with the empty bands raised by HSE06's shift. Tauc's line is fitted where α is 30,000 to 200,000 per cm, and no gap is given where it ends well below the cells' lowest transitions. The index is at 633 nm, from our DFT code's ε∞, with that spectrum's dispersion.", "check_against_measurements": {"summary": "Against measurements on dense films and bulk glasses of oxides and oxynitrides, this method's mean error, and its root-mean-square error in a change, were: density 1% low and 5% (45 cases); Young's modulus 18% low and 21% (29 cases); index 1% high and 3% (34 cases); dielectric constant κ 3% low and 37% (76 cases); Tauc gap 13% low and 23% (31 cases, and 1 with no value). Over amorphous materials of all sorts, they were 1% high and 2% for 50 bond lengths, and 1% high and 13% for 53 coordination numbers. No formation energy or thermal conductivity was compared. Those cases had ε∞ from VASP's finite field at one k-point, so the index and κ with our DFT code's ε∞ haven't been compared with measurements.", "properties": {"density": {"bar": "met", "least_change_taken_as_resolved": "12%"}, "Young's modulus": {"bar": "missed, with an error in a change of 21% (23% among films), against a bar of 11% and 64% for predicting no change", "least_change_taken_as_resolved": "26%"}, "refractive index": {"bar": "missed, with an error in a change of 4.1% among films, against a bar of 3.5% and 19% for predicting no change", "least_change_taken_as_resolved": "7%"}, "dielectric constant κ": {"bar": "missed, with an error in a change of 37% (45% among films), against a bar of 15% and 90% for predicting no change", "least_change_taken_as_resolved": "57%"}, "mean bond length": {"bar": "missed, with an error in a change of 2.7% among films, against a bar of 2% and 22% for predicting no change", "least_change_taken_as_resolved": "4%"}, "mean coordination number": {"bar": "missed, with an error in a change of 13% (15% among films), against a bar of 10% and 69% for predicting no change", "least_change_taken_as_resolved": "17%"}}}, "atoms_in_the_cell": {"O": 61, "Sn": 13, "W": 5, "Zn": 20}, "density_g_per_cm3": 6.136, "youngs_modulus_gpa": 90.786, "mean_coordination": 4.947, "mean_bond_length_angstrom": 2.0, "formation_energy_ev_per_atom": -1.748, "static_dielectric_constant": 13.665, "refractive_index": 2.067, "bulk_modulus_gpa": 81.46, "shear_modulus_gpa": 34.539, "electronic_dielectric_constant": 4.075, "hse06_gap_between_levels_at_gamma_ev": 2.934, "failures": [], "structure_from_the_learned_potential": {"cubic_cell_side_angstrom": 10.928, "positions_angstrom": {"O": [[9.258, 0.519, 6.184], [4.565, 9.196, 6.042], [6.613, 3.992, 8.127], [6.738, 9.839, 2.7], [8.598, 5.391, 6.983], [0.664, 9.848, 5.578], [6.008, 1.032, 10.803], [2.505, 8.895, 10.432], [3.907, 5.668, 8.681], [9.261, 9.144, 8.448], [10.671, 4.162, 9.59], [7.885, 6.965, 3.378], [5.843, 0.778, 5.191], [1.127, 6.4, 8.913], [7.924, 3.63, 10.327], [0.446, 10.501, 10.642], [0.433, 2.327, 0.42], [9.968, 1.771, 4.004], [0.628, 1.989, 6.057], [4.199, 10.482, 8.957], [6.724, 1.917, 2.505], [7.702, 2.82, 5.675], [3.999, 10.857, 3.433], [9.686, 5.359, 1.295], [9.964, 7.724, 5.704], [6.434, 8.427, 8.862], [9.191, 1.263, 9.661], [3.688, 5.491, 6.01], [3.097, 0.482, 6.314], [8.998, 6.211, 9.627], [8.19, 4.076, 3.041], [1.783, 8.798, 2.379], [1.877, 1.509, 9.071], [10.897, 6.543, 3.322], [1.67, 4.957, 0.378], [1.215, 5.626, 6.131], [1.142, 3.885, 3.271], [7.697, 7.284, 0.736], [5.04, 7.907, 3.472], [10.034, 4.028, 5.102], [3.343, 5.694, 3.093], [4.339, 2.922, 2.407], [9.559, 2.85, 7.6], [5.807, 4.33, 4.467], [9.198, 0.654, 1.464], [2.793, 7.761, 7.414], [1.055, 0.574, 2.827], [2.86, 2.824, 4.971], [9.95, 9.093, 3.006], [2.336, 7.966, 4.814], [6.656, 0.668, 8.089], [6.411, 6.57, 5.967], [1.994, 3.977, 8.048], [4.263, 2.559, 7.583], [1.628, 10.041, 8.134], [10.382, 7.76, 0.322], [7.636, 9.851, 10.787], [6.123, 4.716, 1.427], [3.014, 0.459, 0.389], [7.095, 9.248, 5.633], [3.673, 3.393, 10.593]], "Sn": [[8.349, 8.16, 9.831], [8.823, 4.376, 8.711], [9.388, 7.27, 2.124], [0.442, 8.292, 4.25], [6.146, 10.316, 9.551], [2.35, 2.189, 7.109], [5.521, 9.849, 4.311], [6.843, 4.616, 6.251], [2.566, 9.461, 6.28], [2.364, 4.856, 4.634], [10.913, 5.866, 10.593], [1.679, 3.363, 9.99], [1.097, 2.043, 4.084]], "W": [[10.27, 0.964, 0.061], [2.512, 10.498, 9.663], [2.457, 6.038, 7.713], [9.462, 2.37, 5.862], [6.503, 3.652, 2.825]], "Zn": [[4.396, 1.743, 4.042], [10.235, 9.548, 6.946], [4.896, 6.399, 4.722], [3.254, 4.424, 1.55], [4.702, 3.897, 8.885], [10.02, 0.048, 3.191], [4.398, 1.862, 0.702], [0.978, 8.795, 0.69], [10.187, 4.541, 3.124], [4.965, 0.922, 6.933], [6.585, 7.957, 2.238], [10.228, 5.794, 6.007], [5.938, 8.193, 7.016], [8.103, 7.687, 5.133], [2.622, 10.604, 2.173], [7.435, 0.1, 6.329], [7.164, 0.27, 1.445], [3.163, 7.668, 3.009], [7.82, 5.219, 0.522], [7.185, 2.08, 9.483]]}}, "structure_relaxed_by_dft": {"cubic_cell_side_angstrom": 10.87, "positions_angstrom": {"O": [[9.238, 0.5, 6.108], [4.541, 9.167, 6.006], [6.574, 3.949, 8.119], [6.734, 9.78, 2.686], [8.529, 5.353, 6.949], [0.679, 9.849, 5.478], [5.955, 1.014, 10.738], [2.495, 8.816, 10.348], [3.916, 5.663, 8.706], [9.22, 9.126, 8.393], [10.624, 4.137, 9.532], [7.827, 6.917, 3.363], [5.835, 0.784, 5.169], [1.119, 6.403, 8.86], [7.896, 3.589, 10.304], [0.462, 10.449, 10.574], [0.453, 2.33, 0.456], [9.92, 1.785, 3.956], [0.624, 1.994, 6.037], [4.161, 10.418, 8.853], [6.709, 1.9, 2.466], [7.647, 2.803, 5.632], [3.984, 10.799, 3.426], [9.635, 5.322, 1.259], [9.925, 7.715, 5.682], [6.389, 8.354, 8.817], [9.154, 1.276, 9.584], [3.672, 5.456, 6.022], [3.066, 0.497, 6.25], [8.958, 6.187, 9.538], [8.122, 4.084, 3.025], [1.766, 8.739, 2.368], [1.852, 1.497, 9.031], [10.842, 6.496, 3.299], [1.676, 4.978, 0.385], [1.202, 5.608, 6.14], [1.149, 3.861, 3.246], [7.628, 7.227, 0.712], [5.017, 7.872, 3.439], [9.984, 4.023, 5.071], [3.354, 5.664, 3.11], [4.332, 2.901, 2.432], [9.5, 2.826, 7.557], [5.732, 4.28, 4.455], [9.144, 0.646, 1.444], [2.84, 7.752, 7.405], [1.061, 0.566, 2.791], [2.851, 2.841, 4.973], [9.882, 9.036, 2.962], [2.316, 7.89, 4.803], [6.636, 0.639, 8.057], [6.362, 6.517, 5.931], [2.015, 3.976, 8.033], [4.26, 2.533, 7.57], [1.57, 9.98, 8.057], [10.3, 7.743, 0.305], [7.596, 9.79, 10.73], [6.029, 4.705, 1.413], [3.025, 0.418, 0.372], [7.06, 9.184, 5.611], [3.653, 3.372, 10.576]], "Sn": [[8.312, 8.121, 9.762], [8.774, 4.341, 8.677], [9.321, 7.213, 2.105], [0.437, 8.255, 4.211], [6.089, 10.239, 9.505], [2.346, 2.194, 7.083], [5.514, 9.797, 4.286], [6.774, 4.569, 6.236], [2.549, 9.414, 6.235], [2.322, 4.854, 4.631], [10.864, 5.858, 10.513], [1.671, 3.357, 9.961], [1.11, 2.019, 4.065]], "W": [[10.222, 0.974, 0.052], [2.475, 10.433, 9.59], [2.49, 6.026, 7.688], [9.417, 2.367, 5.812], [6.433, 3.624, 2.804]], "Zn": [[4.375, 1.738, 4.078], [10.194, 9.561, 6.886], [4.89, 6.308, 4.636], [3.251, 4.412, 1.548], [4.678, 3.876, 8.874], [9.949, 0.042, 3.18], [4.377, 1.837, 0.734], [0.971, 8.745, 0.68], [10.123, 4.485, 3.074], [4.936, 0.878, 6.916], [6.531, 7.908, 2.194], [10.163, 5.787, 6.0], [5.874, 8.123, 6.979], [8.064, 7.63, 5.118], [2.629, 10.532, 2.155], [7.421, 0.082, 6.314], [7.126, 0.262, 1.421], [3.156, 7.633, 2.994], [7.726, 5.189, 0.515], [7.122, 2.073, 9.417]]}}, "run_times": ["melt and quench on the learned potential PET-MAD-S 1.6, 6 runs (99 to 101 atoms): 9,598 to 15,880 s each on 4 vCPUs (AMD EPYC).", "r²SCAN response to a field in our DFT code, 4 runs (99 to 101 atoms): 27 to 35 s each on one H100."]}